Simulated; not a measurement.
{"formula": "ZnAl2Se2S2", "space_group": "C2", "property": "surface energy and band edges", "of": {"face": "(0 1 0)", "terminations": ["half a plane of Al, with 2 S at 1.23 Å beneath it as cut", "half a plane of Al, with 2 Se at 1.31 Å beneath it as cut"]}, "method": {"name": "r²SCAN on a slab", "program": "dft"}, "notes": ["The cut leaves half of one plane on each side, and a face that ends in a whole plane can have very different values.", "The cut breaks 3.4 Al–S (2.27 Å) and 3.4 Al–Se (2.38 Å) bonds per nm², for the two new faces together.", "The slab's two sides differ, so its energy and stress are their means, and any pair of numbers is in the order of the terminations.", "The slab is bare and stoichiometric. A learned potential (PET-OMat) chose its cut.", "The remaining notes are on the crystal's structure and ground state.", "The gap in r²SCAN is typically 20 to 30% too narrow, by our tests."], "caution": "Some of these results are doubtful; see the notes after them.", "values": {"mean_surface_energy_J_per_m2": null, "ionisation_energy_eV": null, "electron_affinity_eV": null}, "structure": {"cell": {"a": 7.628, "b": 10.602, "c": 5.439, "beta": 134.18}, "sites": [["Zn", "2a", 0, 0, 0], ["Al", "2a", 0, 0.4998, 0], ["Al", "2b", 0, 0.7402, 0.5], ["Se", "4c", 0.2345, 0.3641, 0.4903], ["S", "4c", 0.2372, 0.624, 0.9884]], "relaxed_in": "r²SCAN", "starting_structure": "a calculated one from the Materials Project", "slab": {"atoms": 56, "thickness_A": 21.2, "surface_cell": {"a": 7.63, "b": 7.8, "gamma": 89.7}}}, "ground_state": {"method": "r²SCAN", "program": "dft", "energy_above_hull_meV_per_atom": 9, "magnetic_order": "none"}, "notes_on_the_results": {"notes": ["As cut, the slab has an electric field inside, from a polar cut or from charge that passes between its sides, and it wasn't relaxed. Another termination of this face needn't have one. Such a field tilts a slab's levels, and makes its energy depend on its thickness. So its figures are unreliable, and none is given as a value.", "The remaining notes are on the crystal's structure and ground state.", "Learned potentials relaxed some other structures of this formula and put them higher, and DFT didn't calculate them, so one may still be lower."], "on_the_method": {"known_error": "None applies, since it gives no value."}}, "run_times": {"this_property": ["The learned potential PET-OMat, first guess at the structure, which DFT may not use (7 atoms): 10 s on 4 vCPUs (Intel Xeon).", "The learned potential PET-OMat, screening and relaxations of candidate slabs, 5 runs (at most 128 atoms): from 47 s (1 face) to 4.2 min (14 faces) on 16 vCPUs (AMD EPYC), summing to 8.9 min.", "r²SCAN single point, 16 runs: from 13 s (56 atoms, 4 k-points, cell with vacuum) to 2.5 min (42 atoms, 81 k-points, cell with vacuum) on 16 vCPUs, summing to 13 min.", "r²SCAN single point, 6 runs: from 6 s (7 atoms, 80 k-points) to 20 s (14 atoms, 42 k-points) on 4 vCPUs (AMD EPYC), summing to 80 s.", "r²SCAN relaxation in a fixed cell (28 atoms, 6 k-points, cell with vacuum, 5 steps): 38 s on 4 vCPUs (AMD EPYC 9R45).", "r²SCAN single point, 2 runs: 8 s (7 atoms, 72 k-points) and 39 s (28 atoms, 8 k-points, cell with vacuum) on 4 vCPUs (AMD EPYC 9R45).", "r²SCAN relaxation in a fixed cell, 3 runs (6 k-points, cell with vacuum): from 23 s (42 atoms, 6 steps) to 89 s (84 atoms, 7 steps) on 16 vCPUs (AMD EPYC), summing to 2.5 min.", "r²SCAN single point with band energies, 2 runs (cell with vacuum): 49 s (42 atoms, 8 k-points, bands at 18 k-points) and 1.9 min (84 atoms, 6 k-points, bands at 14 k-points) on 16 vCPUs (AMD EPYC).", "r²SCAN single point with band energies, 2 runs (7 atoms, bands at 1 k-point): 6 s (48 k-points) and 7 s (32 k-points) on 4 vCPUs.", "HSE06 single point with band energies (7 atoms, 32 k-points, bands at 1 k-point): 13 s on 16 vCPUs (AMD EPYC).", "HSE06 single point, 2 runs (cell with vacuum): 60 s (28 atoms, 6 k-points) and 94 s (56 atoms, 4 k-points) on 16 vCPUs (AMD EPYC).", "Together these used 8.2 vCPU-hours.", "These runs were for 6 cuts of its faces together."]}}